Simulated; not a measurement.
{"formula": "NaSb5O8", "space_group": "P-1", "property": "band gap", "method": {"name": "HSE06, without phonons or spin–orbit coupling, but for the values that name the coupling", "program": "dft", "known_error": "In our tests on 31 oxides and halides of Zn, Cd, Ga, In, Ge, Sn or Sb, HSE06's gap was nearly always narrower than the measured one, by 0.55 eV on average."}, "notes": ["The change that spin–orbit coupling makes to the gap is from HSE06 made self-consistent with it.", "Coordinates of k are in the reciprocal axes of the conventional cell."], "structure": {"cell": {"a": 7.274, "b": 7.371, "c": 9.759, "alpha": 74.65, "beta": 73.89, "gamma": 86.58}, "sites": [["Na", "2i", 0.2447, 0.4378, 0.4645], ["Sb", "2i", 0.0369, 0.3949, 0.1645], ["Sb", "2i", 0.0366, 0.8184, 0.2261], ["Sb", "2i", 0.2425, 0.9401, 0.474], ["Sb", "2i", 0.3998, 0.2394, 0.8259], ["Sb", "2i", 0.4784, 0.6949, 0.8401], ["O", "2i", 0.0055, 0.8888, 0.4214], ["O", "2i", 0.041, 0.5485, 0.3167], ["O", "2i", 0.0529, 0.3618, 0.9383], ["O", "2i", 0.2525, 0.1912, 0.6986], ["O", "2i", 0.3091, 0.1898, 0.3365], ["O", "2i", 0.3217, 0.4537, 0.0749], ["O", "2i", 0.3541, 0.7986, 0.3143], ["O", "2i", 0.4387, 0.5142, 0.7337]], "relaxed_in": "r²SCAN", "starting_structure": "a measured one from the Crystallography Open Database"}, "values": {"band_gap_eV": 3.64, "gap_type": "indirect", "valence_top_at": "Γ", "conduction_bottom_at": "zone-boundary point k = (0, 0, 0.5)", "least_direct_gap_eV": 3.73, "least_direct_gap_at": "Γ", "band_gap_with_spin_orbit_eV": 3.64, "least_direct_gap_with_spin_orbit_eV": 3.71}, "ground_state": {"method": "r²SCAN", "program": "dft", "energy_above_hull_meV_per_atom": 0, "band_gap_eV": 3.05, "band_gap_with_spin_orbit_eV": 3.04, "magnetic_order": "none"}, "run_times": {"this_property": ["HSE06 single point with band energies, 2 runs (28 atoms): 27 s (12 k-points, bands at 1 k-point) and 42 s (18 k-points, bands at 6 k-points) on 16 vCPUs (AMD EPYC).", "HSE06+SOC single point with band energies (28 atoms, 12 k-points, bands at 1 k-point): 1.8 min on 32 vCPUs (AMD EPYC).", "Together these used 76 vCPU-minutes."]}}